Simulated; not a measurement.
{"formula": "LiUBr5", "space_group": "C2/c", "property": "electric field gradients and quadrupole couplings", "method": {"name": "r²SCAN+U (U = 1 eV on uranium)", "program": "dft", "known_error": "In our tests on 74 crystals, none a known magnet or with a U, 83 quadrupole couplings lay typically 10% from the measured ones, but small ones can be far off, and in four salts with nearly degenerate d orbitals Fe's Mössbauer splittings were mostly 1.6 to 3 times too large."}, "notes": ["The gradients are for atoms at rest. Vzz is the tensor's principal value of largest size. A coupling is the size of eQVzz/h, for the isotope's tabulated quadrupole moment Q (Stone, IAEA, INDC(NDS)-0833, 2021). A site's number counts its element's sites in the structure's order.", "Spin–orbit coupling is left out, which can move the gradients at and beside U. In our tests it moved some heavy elements' by next to nothing, and Bi's in Bi₂Se₃ by over half.", "The gradients are those of the magnetic state, whose order, uneven filling of the orbitals or slight distortion can give a site a gradient or an asymmetry that the structure's symmetry forbids. Where it makes a site's atoms differ, the largest is given. An NQR line leaves out the hyperfine field of that order, which would split it.", "The remaining notes are on the crystal's structure and ground state.", "The ground state's moments on uranium are the spins alone, without the orbital moments that spin–orbit coupling brings. The real moments on uranium, and their order, may be quite different, or they may vanish.", "In our tests on UO₂, CeO₂ and CeF₃, the gap in r²SCAN+U was about 1 to 3 eV too narrow (against the measured gaps in Chen and Kaltsoyannis, J. Phys. Chem. C 126, 11426, 2022; Lukens et al., Chemical Science, 2023; and Itoh et al., Journal of Luminescence, 2009).", "With spin–orbit coupling a gap in r²SCAN+U is usually too narrow, so it needn't be nearer the real one than the gap without.", "r²SCAN+U can choose the wrong magnetic order, or give one to a crystal that really has none."], "caution": "The crystal's structure or ground state is in some doubt; see the notes after the results.", "structure": {"cell": {"a": 10.873, "b": 10.058, "c": 10.671, "beta": 117.99}, "sites": [["Li", "4e", 0, 0.1345, 0.25], ["U", "4c", 0.25, 0.25, 0], ["Br", "4e", 0, 0.6714, 0.25], ["Br", "8f", 0.1187, 0.3026, 0.1608], ["Br", "8f", 0.1687, 0.0125, 0.4713]], "relaxed_in": "r²SCAN+U (U = 1 eV on uranium)", "starting_structure": "a calculated one from the Alexandria database"}, "values": {"sites": {"Li": {"Vzz_1e21_V_per_m2": -0.019, "asymmetry": 0.39, "isotope": "7Li", "quadrupole_coupling_size_MHz": 0.019, "highest_NQR_line_MHz": 0.01}, "U": {"Vzz_1e21_V_per_m2": null}, "Br1": {"Vzz_1e21_V_per_m2": 18.3, "asymmetry": 0.24, "Vzz_axis": "at 16° to its shortest bond (to U)", "isotope": "79Br", "quadrupole_coupling_size_MHz": 136, "highest_NQR_line_MHz": 68.8}, "Br2": {"Vzz_1e21_V_per_m2": 11.2, "asymmetry": 0.1, "Vzz_axis": "towards a neighbouring U", "isotope": "79Br", "quadrupole_coupling_size_MHz": 83.4, "highest_NQR_line_MHz": 41.8}, "Br3": {"Vzz_1e21_V_per_m2": 11.1, "asymmetry": 0.61, "Vzz_axis": "at 38° to its shortest bond (to Li)", "isotope": "79Br", "quadrupole_coupling_size_MHz": 83.0, "highest_NQR_line_MHz": 44.0}}}, "ground_state": {"method": "r²SCAN+U", "program": "dft", "energy_above_hull_meV_per_atom": 42, "magnetic_order": "ferromagnetic", "kind_of_order_is_decided_in_this_method": false}, "notes_on_the_results": {"notes": ["In 10²¹ V/m², Vzz comes out as +11.9 (asymmetry 0.30) at U. That isn't given as a value, since the f shell may be partly filled, and this calculation can't be relied on for which of its orbitals are filled.", "By Löwdin's projections, Br1's p orbital along the axis of Vzz holds 1.64 electrons, and the two across it 1.83 each on average; Br2's p orbital along the axis of Vzz holds 1.70 electrons, and the two across it 1.84 each on average; Br3's p orbital along the axis of Vzz holds 1.71 electrons, and the two across it 1.84 each on average. These counts move charge from anions to cations, so they compare only between sites with like neighbours, and to about 0.03 electron. In our tests an imbalance of under 0.2 electron followed the gradient poorly.", "The remaining notes are on the crystal's structure and ground state.", "The magnetic order is undecided, since the lowest states are too close to rank with confidence.", "The electrons with a U may settle in several states, and this is the lowest that a search found in this cell."]}, "run_times": {"this_property": ["r²SCAN+U single point with electric field gradients (14 atoms, 96 k-points, spin-polarised): 74 s on 16 vCPUs (Intel Xeon).", "r²SCAN+U single point (14 atoms, 96 k-points, spin-polarised): 56 s on 16 vCPUs (Intel Xeon).", "Together these used 35 vCPU-minutes."]}}